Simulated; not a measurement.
{"formula": "Ce2TeS2", "space_group": "P-3m1", "property": "relaxed structure and formation energy", "method": {"name": "r²SCAN+rVV10", "program": "dft"}, "notes": ["A learned potential took the relaxation's first steps, and DFT finished it. No distortion of lower symmetry was looked for, except any that an order of spins or orbitals brings, so the crystal may be unstable against one.", "The values with spin–orbit coupling rest on a further run, with no atom moved and the spins started along c. All the others leave it out.", "The hull is built from a list of measured and predicted phases of these elements, in the same method. Most of those were relaxed by a learned potential and then loosely by DFT, which in a few left the potential's cell as it was.", "The formation energy is relative to fcc Ce, trigonal Te and orthorhombic S₈.", "r²SCAN leaves the 4f electron of trivalent Ce at the Fermi level, which can make an insulator a metal. A partly filled 4f shell has several states in r²SCAN, and a calculation can end in one that is up to 0.1 eV per atom above the lowest.", "Its gap is called direct or indirect in the zone of the magnetic cell, which is twice as large as the crystal's primitive cell and folds its bands.", "Beside the open 4f shell of trivalent Ce, Eu or Yb, the gap in r²SCAN+rVV10 usually opens at the 4f levels, and was 4 to 8 times too narrow in our tests on five oxides.", "r²SCAN+rVV10 can choose the wrong magnetic order, or give one to a crystal that really has none.", "The moment on Ce is the spin alone, without the orbital moment, which opposes the spin and is usually larger."], "caution": "Some of these results are doubtful; see the notes after them.", "structure": {"cell": {"a": 4.665, "c": 7.737}, "sites": [["Ce", "2d", "1/3", "2/3", 0.2661], ["Te", "1a", 0, 0, 0], ["S", "2d", "1/3", "2/3", 0.6368]], "relaxed_in": "r²SCAN+rVV10", "before_relaxation": {"source": "a calculated one, made by putting other elements into a structure from the Materials Project or the Crystallography Open Database and relaxing it with the learned potential PET-OMat", "space_group": "P-3m1", "cell": {"a": 4.69, "c": 7.779}, "sites": [["Ce", "2d", "1/3", "2/3", 0.2678], ["Te", "1a", 0, 0, 0], ["S", "2d", "1/3", "2/3", 0.6367]]}}, "values": {"formation_energy_eV_per_atom": -2.2, "energy_above_hull_meV_per_atom": 0, "cohesive_energy_eV_per_atom": 5.67, "band_gap_eV": 0.48, "gap_is_direct": false, "least_direct_gap_eV": 0.74, "density_g_per_cm3": 5.37, "volume_Å3_per_atom": 29.17, "magnetic_order": "antiferromagnetic", "kind_of_order_is_decided_in_this_method": false, "net_moment_μB_per_formula_unit": 0.0, "formation_energy_with_spin_orbit_eV_per_atom": -2.194, "band_gap_with_spin_orbit_eV": 0.45, "dimensions_of_bonding": 3, "is_polar": false, "nearest_neighbours_Å": {"Ce–S": 2.8, "Ce–Te": 3.39}, "neighbours": {"Ce": "4 S (3 at 2.80 and 1 at 2.87 Å) and 3 Te at 3.39 Å", "Te": "6 Ce at 3.39 Å", "S": "4 Ce (3 at 2.80 and 1 at 2.87 Å)"}, "lowest_mixture_of_other_formulas": [{"formula": "Ce2S3", "space_group": "Pnma", "share_of_atoms": 0.667, "formation_energy_eV_per_atom": -2.417, "structure_is_from": "the Materials Project"}, {"formula": "Ce2Te3", "space_group": "Pnma", "share_of_atoms": 0.333, "formation_energy_eV_per_atom": -1.74, "structure_is_from": "the Materials Project"}], "energy_above_that_mixture_meV_per_atom": -8}, "notes_on_the_results": {"notes": ["Through its 3 Te and 4 S, Ce shares edges with 12 Ce, and corners with 3 Ce.", "Learned potentials relaxed some other structures of this formula and put them higher, and DFT didn't calculate them. The nearest is in space group Immm, and is estimated to lie about 75 meV per atom higher.", "The relaxed crystal is itself among the listed phases, one built by analogy with a form of Nd₂TeS₂.", "The magnetic order is undecided, since the states that were compared may fill their orbitals differently."], "on_the_method": {"known_error": "On compounds with a large volume per atom in our tests, it missed measured formation enthalpies by 0.06 eV per atom and volumes by 1.7% on average. Its competing phases and elements may have used any of our builds. Put on one zero, their energies agreed within 0.13 meV per atom in nine of ten, but about one magnetic run in fifty ended in another state."}}, "run_times": {"relaxation_and_ground_state": ["r²SCAN+rVV10 single point, 8 runs (spin-polarised): from 37 s (5 atoms, 108 k-points, light settings) to 2.2 min (5 atoms, 384 k-points) on 4 vCPUs (Intel Xeon), summing to 8.9 min.", "r²SCAN+rVV10 single point, 5 runs (10 atoms, spin-polarised): from 17 s (72 k-points, light settings) to 38 s (192 k-points) on 16 vCPUs, summing to 2.1 min.", "r²SCAN+rVV10 relaxation, 2 runs (spin-polarised): 30 s (5 atoms, 196 k-points, 6 steps) and 38 s (10 atoms, 98 k-points, 5 steps) on 16 vCPUs (AMD EPYC).", "r²SCAN+rVV10 single point (5 atoms, 108 k-points, light settings): 6 s on 4 vCPUs (Intel Xeon).", "r²SCAN+rVV10 single point with band energies, 2 runs (10 atoms, 192 k-points, spin-polarised): 22 s (bands at 8 k-points) and 30 s (bands at 70 k-points) on 16 vCPUs (AMD EPYC).", "r²SCAN+rVV10 single point with band energies (10 atoms, 54 k-points, bands at 10 k-points, spin-polarised): 37 s on 4 vCPUs (AMD EPYC).", "r²SCAN+rVV10+SOC single point with band energies (10 atoms, 54 k-points, bands at 10 k-points): 3.7 min on 16 vCPUs (Intel Xeon).", "Together these used 2.7 vCPU-hours."]}}